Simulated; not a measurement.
{"material": "amorphous B₃₆Ge₃₄Si₃₀ oxide", "nominal_atomic_percent": {"B": 12.77, "Ge": 12.06, "O": 64.54, "Si": 10.64}, "how_its_cells_were_made": "The learned potential PET-MAD-S 1.6 cooled 6 melts of about 100 atoms (starting temperature 4000 to 4400 K) at 110 to 120 K/ps, with its pressure corrected to DFT's, to 45% of their starting temperature, and then to 300 K in a few ps. VASP, in r²SCAN+rVV10 without spin, then relaxed each glass's atoms and volume at 0 K. Springs kept the hot anions from pairing. So fast a quench leaves more disorder than a real glass has, and the composition may really crystallise or unmix.", "cell": "Number 5 of 6. One cell's values scatter about the glass's.", "atoms_in_the_cell": {"B": 14, "Ge": 12, "O": 67, "Si": 11}, "structure": {"method": "A learned potential's quench, last relaxed in r²SCAN+rVV10 by our DFT code.", "cubic_cell_side_angstrom": 11.485, "positions_angstrom": {"B": [[8.66, 7.96, 1.87], [2.34, 10.76, 11.34], [3.13, 6.09, 6.73], [2.06, 4.12, 7.58], [3.26, 4.16, 2.09], [9.2, 4.27, 1.05], [10.17, 2.69, 11.01], [9.48, 9.32, 6.08], [6.13, 1.77, 10.96], [1.91, 6.17, 4.53], [11.42, 3.15, 7.48], [7.4, 11.24, 0.04], [3.06, 3.13, 5.54], [9.98, 7.12, 9.31]], "Ge": [[0.51, 10.21, 1.73], [4.69, 3.6, 9.52], [5.54, 2.93, 6.64], [6.89, 0.13, 2.76], [4.35, 6.75, 1.7], [7.86, 7.18, 7.37], [4.09, 11.24, 3.87], [4.46, 0.03, 6.92], [4.81, 8.4, 7.65], [2.72, 6.07, 10.68], [10.3, 2.91, 4.85], [9.86, 11.34, 4.01]], "O": [[1.71, 11.22, 0.97], [9.26, 3.0, 0.51], [6.26, 1.77, 2.72], [2.85, 10.03, 3.91], [10.23, 1.42, 10.51], [5.11, 9.89, 6.76], [10.06, 1.21, 5.12], [7.8, 5.85, 6.27], [8.43, 10.43, 11.13], [1.19, 1.08, 9.5], [7.06, 3.33, 5.93], [11.0, 3.64, 10.48], [1.32, 8.74, 2.21], [3.42, 2.43, 9.44], [10.24, 5.17, 0.9], [3.18, 0.15, 8.07], [2.76, 5.3, 7.8], [4.02, 4.92, 10.42], [2.19, 3.01, 4.53], [10.69, 11.0, 8.78], [2.02, 3.58, 2.07], [5.23, 4.08, 7.93], [8.25, 7.03, 2.74], [2.07, 9.5, 10.85], [9.26, 10.01, 4.93], [6.15, 2.9, 10.18], [8.94, 9.29, 2.19], [10.69, 9.38, 6.73], [1.07, 5.35, 3.84], [11.31, 11.07, 3.09], [10.75, 6.29, 10.05], [1.31, 5.33, 11.41], [8.42, 8.57, 6.52], [4.41, 3.47, 1.96], [9.06, 4.1, 4.58], [10.33, 8.45, 9.19], [3.78, 0.52, 5.4], [0.86, 3.91, 8.17], [8.88, 6.61, 8.67], [3.65, 7.18, 0.18], [5.12, 1.59, 0.37], [8.57, 0.42, 2.99], [6.7, 10.9, 1.17], [6.31, 7.61, 8.06], [2.59, 3.1, 6.84], [6.01, 6.3, 1.63], [3.23, 0.09, 10.69], [3.85, 7.23, 6.76], [4.41, 3.19, 5.32], [3.32, 5.5, 2.35], [3.99, 8.12, 2.7], [8.03, 4.6, 1.67], [10.86, 9.84, 0.45], [8.9, 7.84, 0.48], [10.78, 2.06, 7.99], [5.64, 1.29, 7.27], [5.79, 10.72, 3.8], [7.11, 0.84, 10.75], [3.89, 8.94, 9.02], [3.8, 0.89, 2.57], [6.81, 5.19, 3.94], [1.24, 9.32, 8.37], [11.27, 3.07, 3.41], [11.17, 3.58, 6.21], [2.66, 5.59, 5.53], [1.99, 7.52, 4.36], [2.03, 7.17, 9.53]], "Si": [[9.32, 9.45, 0.56], [2.33, 8.75, 9.44], [4.86, 1.93, 1.92], [7.27, 5.75, 2.49], [11.22, 5.15, 11.07], [1.23, 3.77, 3.47], [11.1, 1.02, 9.2], [11.12, 9.53, 8.28], [7.67, 4.64, 5.21], [2.78, 0.96, 9.41], [2.54, 8.58, 3.28]]}}, "density": {"method": "The volume that VASP's r²SCAN+rVV10 gave after the learned potential's quench.", "known_error": "It was 4% from the measured density (root mean square) in 45 oxide glasses and dense films.", "g_per_cm3": 2.63}, "thermal_conductivity": {"method": "Calculated by the harmonic theory of Allen and Feldman, in r²SCAN+rVV10 without spin, by our plane-wave PAW DFT code. That relaxed the cell's atoms again at its volume, to 0.003 eV/Å, and found its force constants by perturbation theory, at 500 eV and Γ. They were interpolated to 4×4×4 wavevectors, with the long-ranged forces of the Born charges. A mode's diffusivity sums its couplings to the others by the heat flux, and we gave that sum's delta function a Gaussian's standard deviation of 1.5 meV, which is four spacings of the lower half of the modes. The modes have Bose–Einstein statistics, and the structure is frozen at every temperature. Anharmonicity, the long free paths of sound waves, any electrons' heat and a film's interfaces are left out.", "known_error": "It usually reads low, and it failed its check on films. For about 55 bulk oxide glasses at room temperature, it gave a median 0.8 of the measured value, and 0.65 to 1.1 for eight in ten. About a quarter of those were measured as diffusivities, which we multiplied by our own heat capacities. For 19 oxide and nitride films the median was 0.8 too, but that range was 0.5 to 1.6, and it predicted the changes between one laboratory's films no better than assuming none. In–Zn and In–Ga–Zn oxides read 0.45 to 0.75, and no oxide of Hf or Zr could be checked. Other temperatures are nearly unchecked, and the cold values can be much lower still, as Si₃N₄'s was at 100 K.", "at_300_k_w_per_m_k": 0.563, "along_x_y_and_z_at_300_k_w_per_m_k": [0.559, 0.662, 0.47], "by_temperature_w_per_m_k": {"100 K": 0.348, "150 K": 0.438, "200 K": 0.494, "250 K": 0.533, "300 K": 0.563, "400 K": 0.607, "500 K": 0.637, "600 K": 0.658}}, "dielectric_response": {"method": "Perturbation theory in r²SCAN+rVV10 by our DFT code, on a shifted 2×2×2 mesh, with the ions' part from the harmonic modes at Γ. One soft mode can dominate that part in a cell.", "known_error": "These weren't themselves checked against measurements. In 356 oxide cells both constants were a median 2% above those of a method in VASP, whose static constant erred by about 25% against measured oxides. That one was 1.6 to 1.8 times too high for five of nine films with much La or Zr, and only 0.4 to 0.6 of the four highest measured constants, those of Nb₂O₅, SrTa₂O₆, LaLuO₃ and a bismuth borate.", "electronic_dielectric_constant": 2.3, "static_dielectric_constant": 4.27, "mean_born_charges_e": {"B": 2.21, "Ge": 3.28, "O": -1.59, "Si": 3.29}}, "run_times": ["r²SCAN+rVV10 relaxation, perturbation theory with a field and Allen–Feldman sums in our DFT code (104 atoms): 514 s on 16 vCPUs (AMD EPYC)."]}